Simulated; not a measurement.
{"formula": "Na4PoSe", "space_group": "P4/mmm", "property": "refractive index and optical absorption", "method": {"name": "r²SCAN+rVV10 by independent particles, moved to HSE06's gap, without excitons, local fields, phonons or spin–orbit coupling", "program": "dft", "known_error": "In our tests on 54 crystals with direct gaps over 1.2 eV, it missed the refractive index measured below the gap by 3% on average, while Abbe numbers were about a quarter too high, and absorption near the edge was often only half the measured."}, "notes": ["If p, d or f levels of Po form a band edge, spin–orbit coupling mixes them, which can shrink the spread between polarisations.", "The onsets share the error of HSE06's gap. We have no test against measurement on compounds of Po or At, and in our tests on 56 of Tl, Pb or Bi, HSE06 without spin–orbit coupling missed the measured gap by 0.5 eV on average, and was usually too wide.", "The remaining notes are on the crystal's structure and ground state.", "Nearly all the compounds of Po from which the hull is built are copies of like elements' compounds, so a missing competing phase is likelier than usual.", "Without spin–orbit coupling, the gap in r²SCAN+rVV10 of a compound of Pb, Bi or Po can be far wider than the real one, as it is in PbTe and Bi₂Te₃.", "With spin–orbit coupling a gap in r²SCAN+rVV10 is usually too narrow, so it needn't be nearer the real one than the gap without."], "caution": "Some of these results are doubtful; see the notes after them.", "values": {"refractive_index_at_long_wavelengths": 2.07, "electronic_permittivity": 4.3, "refractive_index_at_589_nm": 2.28, "refractive_index_at_589_nm_by_polarisation": {"across c": 2.28, "along c": 2.27}, "birefringence_at_long_wavelengths": 0.013, "birefringence_at_589_nm": 0.012, "abbe_number": null, "onset_of_direct_absorption_at_1_per_μm_eV": 2.22, "onset_above_band_gap_eV": 0.1, "onset_of_direct_absorption_at_10_per_μm_eV": 3.52, "direct_absorption_at_589_nm_per_μm": 0, "efficiency_of_an_ideal_solar_cell_0.5_μm_thick_by_direct_absorption_percent": 16.6}, "structure": {"cell": {"a": 4.989, "c": 7.15}, "sites": [["Na", "4i", 0, 0.5, 0.2676], ["Po", "1a", 0, 0, 0], ["Se", "1d", 0.5, 0.5, 0.5]], "relaxed_in": "r²SCAN+rVV10", "starting_structure": "a guess, made by putting other elements into another crystal's structure, with its cell estimated from like compounds, by learned potentials and a fit to DFT's volumes"}, "ground_state": {"method": "r²SCAN+rVV10", "program": "dft", "energy_above_hull_meV_per_atom": 20, "magnetic_order": "none"}, "notes_on_the_results": {"notes": ["Every transition is moved up by 0.28 eV, which makes the least direct gap 2.17 eV, as in HSE06. The band gap in HSE06 is 2.12 eV, and without phonons nothing is absorbed between the two.", "The transition across r²SCAN+rVV10's least direct gap, at Γ, is allowed: its Kane energy 2|p|²/m is 3.56 eV, as a mean over polarisations (5.3 across c and 0.00 along c). That is summed over the 2 transitions within about 0.03 eV of the lowest.", "Some polarisation reaches 1 per μm at 2.20 eV, and at 2.41 eV all of them do, a spread of 0.22 eV. By axis, it is first reached at 2.20 eV across c and 2.41 eV along c.", "Up to 9 eV, the mean ε₂, smoothed by 0.1 eV, has peaks of 6.8 at 4.8 eV and 6.8 at 6.5 eV.", "The mean index rises by 0.1547 from 656 to 486 nm, for an Abbe number of 8.3, which doesn't count, since the crystal absorbs at or near those wavelengths.", "Sunlight (AM1.5G) offers 12.2 mA/cm² above the band gap of 2.12 eV, of which a film 500 nm thick on a mirror, with no reflection at its front, absorbs 10.0 by direct transitions. With only the radiative loss of a perfect absorber with that gap, a film's efficiency would be 16.6%.", "Spin–orbit coupling, which is left out, narrows the least direct gap by 0.66 eV, and may move the onsets by as much. The absorption at 589 nm could then be much stronger. A solar cell's efficiency could be far from this one."]}, "run_times": {"this_property": ["HSE06 single point with band energies (6 atoms, 64 k-points, bands at 1 k-point): 25 s on 16 vCPUs (Intel Xeon).", "r²SCAN+rVV10 single point with independent-particle optics, 2 runs (6 atoms, 96 k-points): 15 s (1 k-point for the optics, 12 empty bands) and 1.9 min (32 empty bands, k·p interpolation between the k-points) on 4 vCPUs (Intel Xeon).", "Together these used 15 vCPU-minutes."]}}